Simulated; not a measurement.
{"formula": "K2Cu2TiS4", "space_group": "P4_2/mcm", "property": "relaxed structure and formation energy", "method": {"name": "r²SCAN", "program": "dft", "known_error": "On compounds other than oxides and halides in our tests, it missed measured formation enthalpies by 0.06 eV per atom and volumes by 1.6% on average. Its competing phases and elements may have used any of our builds. Put on one zero, their energies agreed within 0.13 meV per atom in nine of ten, but about one magnetic run in fifty ended in another state."}, "notes": ["A learned potential took the relaxation's first steps, and DFT finished it. No distortion of lower symmetry was looked for, except any that an order of spins or orbitals brings, so the crystal may be unstable against one.", "The hull is built from a list of measured and predicted phases of these elements, in the same method. Most of those were relaxed by a learned potential and then loosely by DFT, which in a few left the potential's cell as it was.", "In our tests the cohesive energies of 22 transition metals missed by 0.4 eV per atom on average, and a compound carries its elements' errors in proportion.", "The formation energy is relative to bcc K, fcc Cu, ω-Ti (lower in r²SCAN than its usual form) and orthorhombic S₈.", "Our list of phases has no other structure of this formula, so none was compared.", "The relaxed crystal is itself among the listed phases, one from the Materials Project.", "r²SCAN puts Cu's and Ag's filled d levels too high, so such a compound's gap is typically 0.6 to 1.1 eV too narrow, and can close."], "structure": {"cell": {"a": 5.532, "c": 12.866}, "sites": [["K", "4i", 0.2589, 0.2589, 0], ["Cu", "4e", 0, 0.5, 0.25], ["Ti", "2b", 0, 0, 0.25], ["S", "8o", 0.2398, 0.2398, 0.3498]], "relaxed_in": "r²SCAN", "before_relaxation": {"source": "a calculated one from the Materials Project", "space_group": "P4_2/mcm", "cell": {"a": 5.546, "c": 12.955}, "sites": [["K", "4i", 0.2597, 0.2597, 0], ["Cu", "4e", 0, 0.5, 0.25], ["Ti", "2b", 0, 0, 0.25], ["S", "8o", 0.2396, 0.2396, 0.3496]]}}, "values": {"formation_energy_eV_per_atom": -1.237, "energy_above_hull_meV_per_atom": 0, "cohesive_energy_eV_per_atom": 4.12, "band_gap_eV": 1.83, "gap_is_direct": false, "least_direct_gap_eV": 2.01, "density_g_per_cm3": 3.22, "volume_Å3_per_atom": 21.87, "magnetic_order": "none", "dimensions_of_bonding": 3, "is_polar": false, "nearest_neighbours_Å": {"Ti–S": 2.27, "Cu–S": 2.34, "K–S": 3.37}, "neighbours": {"K": "8 S (4 at 3.37 and 4 at 3.38 Å) [KS₈ cube]", "Cu": "4 S at 2.34 Å and 2 Ti at 2.77 Å [CuS₄ tetrahedron, angles 104 to 113°]", "Ti": "4 S at 2.27 Å and 4 Cu at 2.77 Å [TiS₄ tetrahedron]", "S": "1 Ti at 2.27 Å, 2 Cu at 2.34 Å and 4 K (2 at 3.37 and 2 at 3.38 Å)"}, "shortest_distances_of_other_pairs_Å": {"K–Cu": 3.77, "K–K": 3.77, "K–Ti": 3.8, "Cu–Cu": 3.91}, "lowest_mixture_of_other_formulas": [{"formula": "KCuTiS3", "space_group": "Pnma", "share_of_atoms": 0.593, "formation_energy_eV_per_atom": -1.308, "structure_is_by_analogy": true}, {"formula": "K3Cu4S4", "space_group": "Pbam", "share_of_atoms": 0.272, "formation_energy_eV_per_atom": -0.815, "structure_is_from": "the Materials Project"}, {"formula": "K4TiS4", "space_group": "P-43n", "share_of_atoms": 0.111, "formation_energy_eV_per_atom": -1.57, "structure_is_by_analogy": true}, {"formula": "Cu", "share_of_atoms": 0.025}], "energy_above_that_mixture_meV_per_atom": -66}, "measured": ["Measured: band gap 2.04 eV (optical absorption)."], "notes_on_the_results": {"notes": ["Through its 4 S, Cu shares edges with 2 Ti, and corners with 4 Cu (Cu–S–Cu 113°). Through its 4 S, Ti shares edges with 4 Cu. That count leaves out K.", "No moments survive from a start with parallel spins.", "The band gap is indirect, from M to Γ. The least direct gap lies at X."]}, "run_times": {"relaxation_and_ground_state": ["r²SCAN single point, 2 runs (18 atoms): 22 s (32 k-points, spin-polarised) and 26 s (100 k-points) on 4 vCPUs (Intel Xeon).", "r²SCAN relaxation (18 atoms, 32 k-points, 4 steps): 37 s on 4 vCPUs (Intel Xeon).", "r²SCAN single point with band energies, 2 runs (18 atoms, 32 k-points): 27 s (bands at 10 k-points) and 29 s (bands at 25 k-points) on 4 vCPUs (Intel Xeon).", "Together these used 9.4 vCPU-minutes."]}}